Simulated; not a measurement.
{"formula": "Ba2CuZn2P3", "space_group": "P6_3/mmc", "property": "band gap", "method": {"name": "HSE06, without phonons or spin–orbit coupling, but for the values that name the coupling", "program": "dft", "known_error": "In our tests on 80 compounds of Cu or Ag, HSE06 missed the measured gap by 0.35 eV on average, and was usually too narrow."}, "notes": ["The change that spin–orbit coupling makes to the gap is from HSE06 made self-consistent with it."], "values": {"band_gap_eV": 0.52, "gap_type": "indirect", "valence_top_at": "Γ", "conduction_bottom_at": "M", "least_direct_gap_eV": 0.85, "least_direct_gap_at": "Γ", "band_gap_with_spin_orbit_eV": 0.51, "least_direct_gap_with_spin_orbit_eV": 0.84}, "structure": {"cell": {"a": 4.163, "c": 24.064}, "sites": [["Ba", "4e", 0, 0, 0.1541], ["Cu", "2c", "1/3", "2/3", 0.25], ["Zn", "4f", "1/3", "2/3", 0.5383], ["P", "2d", "1/3", "2/3", 0.75], ["P", "4f", "1/3", "2/3", 0.0654]], "relaxed_in": "r²SCAN", "starting_structure": "a calculated one, made by putting other elements into a structure from the Materials Project or the Crystallography Open Database and relaxing it with the learned potential PET-OMat"}, "ground_state": {"method": "r²SCAN", "program": "dft", "energy_above_hull_meV_per_atom": 27, "band_gap_eV": 0.1, "magnetic_order": "none"}, "run_times": {"this_property": ["HSE06 single point with band energies, 4 runs (16 atoms): from 25 s (25 k-points, bands at 3 k-points) to 72 s (98 k-points, bands at 3 k-points) on 16 vCPUs (AMD EPYC), summing to 3.1 min.", "r²SCAN+SOC single point with band energies (16 atoms, 36 k-points, with a search for the band edges over many further k-points): 14 s on 16 vCPUs (AMD EPYC).", "HSE06+SOC single point with band energies, 2 runs (16 atoms, 25 k-points): 1.9 min (bands at 1 k-point) and 2.5 min (bands at 3 k-points) on 32 vCPUs (AMD EPYC).", "Together these used 3.3 vCPU-hours."]}}